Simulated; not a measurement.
{"formula": "Bi3AsSe3", "space_group": "P2_1/m", "property": "Seebeck coefficient against doping and temperature", "of": {"carriers": "holes"}, "method": {"name": "Boltzmann equation at a constant relaxation time, on r²SCAN's bands with spin–orbit coupling and without rVV10", "program": "The DFT code and BoltzTraP2 26.3.1", "known_error": "In our tests on six undoped semimetals at 300 K, it had the wrong sign in four, and missed the measured coefficients by 9 to 177 μV/K. In later tests with the DFT code on ScAs and WSi₂, whose bands overlap by over 1 eV, it had the right signs, and missed their small coefficients by up to 7 μV/K. In our tests on 18 doped crystals with gaps under 1 eV in r²SCAN, it missed 76 measured coefficients by 24 μV/K in the median, and nine in ten by under 100. Our checks add no k-points between the lines that a note describes, so a value can occasionally be off by several times what they show, above all where many bands cross near an edge, as in a supercell."}, "notes": ["Each mass is that of one parabolic band with as many holes and the same conductivity or Seebeck coefficient. Those are of the holes alone, and count the undoped crystal's own among them.", "While one sign of carrier conducts, the coefficient depends on how the relaxation time changes with energy, and not on its length. The second set of values has scattering in proportion to the density of states, which in doped crystals missed measurements by more, nearly always falling short, and sometimes had the wrong sign.", "Doping only moves the Fermi level in the static crystal's bands, which is crude at 10²¹ per cm³. Phonon drag and polarons are left out, and whether the crystal can be so doped or so heated isn't calculated.", "The remaining notes are on the crystal's structure and ground state.", "Without spin–orbit coupling, the gap in r²SCAN+rVV10 of a compound of Pb, Bi or Po can be far wider than the real one, as it is in PbTe and Bi₂Te₃.", "With spin–orbit coupling a gap in r²SCAN+rVV10 is usually too narrow, so it needn't be nearer the real one than the gap without."], "caution": "Some of these results are doubtful; see the notes after them.", "values": {"net_doping_per_cm3": [1e+18, 1e+19, 1e+20, 1e+21], "seebeck_coefficient_microvolt_per_K": {"300 K": [51, 152, 83, 48], "600 K": [-26, 32, 154, 91], "900 K": [-53, -37, 94, 125]}, "seebeck_coefficient_with_scattering_by_density_of_states_microvolt_per_K": {"300 K": [42, null, -28, -19], "600 K": [-3, 8, 4, -39], "900 K": [-26, -24, -10, -37]}, "seebeck_coefficient_by_axis_microvolt_per_K": {"best conducting": {"300 K": [95, 150, 51, 54], "600 K": [-1, 46, 112, 103], "900 K": [-45, -33, 68, null]}, "second": {"300 K": [-97, 134, 183, 29], "600 K": [-148, -96, 270, 64], "900 K": [-144, -133, null, null]}, "third": {"300 K": [-54, 264, 130, 67], "600 K": [111, 193, 164, 117], "900 K": [null, 115, null, 149]}}, "conductivity_over_relaxation_time_1e18_per_ohm_m_s": {"300 K": [0.92, 2.3, 12, 46], "600 K": [3.9, 3.9, 9.1, 41], "900 K": [9.0, 8.8, 9.7, 37]}, "conductivity_over_relaxation_time_by_axis_1e18_per_ohm_m_s": {"best conducting": {"300 K": [2.1, 5.9, 25, 64], "600 K": [7.4, 7.7, 17, 53], "900 K": [14, 14, 16, 44]}, "second": {"300 K": [0.53, 0.87, 5.8, 48], "600 K": [3.0, 2.7, 5.9, 47], "900 K": [8.1, 7.8, 7.0, 43]}, "third": {"300 K": [0.15, 0.26, 4.7, 26], "600 K": [1.3, 1.4, 4.2, 25], "900 K": [4.3, 4.4, 6.4, 23]}}, "undoped_seebeck_coefficient_microvolt_per_K": {"300 K": -10, "600 K": -33, "900 K": -54}, "undoped_seebeck_coefficient_with_scattering_by_density_of_states_microvolt_per_K": {"300 K": 27, "600 K": -4, "900 K": -26}, "undoped_seebeck_coefficient_by_axis_microvolt_per_K": {"best conducting": {"300 K": 42, "600 K": -6, "900 K": -46}, "second": {"300 K": -153, "600 K": -153, "900 K": -145}, "third": {"300 K": -121, "600 K": 101, "900 K": null}}, "undoped_conductivity_over_relaxation_time_1e18_per_ohm_m_s": {"300 K": 0.89, "600 K": 3.9, "900 K": 9.0}, "undoped_conductivity_over_relaxation_time_by_axis_1e18_per_ohm_m_s": {"best conducting": {"300 K": 1.9, "600 K": 7.4, "900 K": 14}, "second": {"300 K": 0.58, "600 K": 3.1, "900 K": 8.2}, "third": {"300 K": 0.16, "600 K": 1.3, "900 K": 4.3}}, "undoped_carriers_of_each_sign_per_cm3": {"300 K": 1.7e+18, "600 K": 1.4e+19, "900 K": 5e+19}, "fermi_level_below_the_valence_band_top_eV": {"300 K": [0.0, 0.05, 0.16, 0.31], "600 K": [-0.01, 0.01, 0.11, 0.29], "900 K": [-0.03, -0.02, 0.05, 0.25]}, "conductivity_mass_in_electron_masses": {"300 K": [0.11, 0.13, 0.24, 0.61], "600 K": [0.24, 0.24, 0.32, 0.68], "900 K": [0.43, 0.44, 0.48, 0.78]}, "seebeck_mass_in_electron_masses": {"300 K": [0.29, 0.34, 0.63, 1.6], "600 K": [0.59, 0.61, 0.82, 1.6], "900 K": [1.0, 1.0, 1.1, 1.6]}, "highest_power_factor_over_relaxation_time_1e10_W_per_m_K2_s": {"300 K": 11, "600 K": 35, "900 K": 57}, "doping_at_that_power_factor_per_cm3": {"300 K": 4e+20, "600 K": 7e+20, "900 K": 1e+21}, "seebeck_coefficient_at_that_power_factor_microvolt_per_K": {"300 K": 62, "600 K": 101, "900 K": 125}, "with_a_coefficient_of_at_least_100_microvolt_per_K": {"highest_power_factor_over_relaxation_time_1e10_W_per_m_K2_s": {"300 K": 6.7}, "doping_at_that_power_factor_per_cm3": {"300 K": 4e+19}, "seebeck_coefficient_at_that_power_factor_microvolt_per_K": {"300 K": 100}}, "gap_of_these_bands_eV": 0.03}, "structure": {"cell": {"a": 8.431, "b": 4.177, "c": 11.841, "beta": 93.71}, "sites": [["Bi", "2e", 0.1283, 0.25, 0.3645], ["Bi", "2e", 0.1584, 0.25, 0.881], ["Bi", "2e", 0.6295, 0.25, 0.3508], ["As", "2e", 0.1361, 0.25, 0.6317], ["Se", "2e", 0.0947, 0.25, 0.1315], ["Se", "2e", 0.6019, 0.25, 0.1188], ["Se", "2e", 0.6404, 0.25, 0.6198]], "relaxed_in": "r²SCAN+rVV10", "starting_structure": "a calculated one from the Alexandria database"}, "ground_state": {"method": "r²SCAN+rVV10", "program": "dft", "energy_above_hull_meV_per_atom": 59, "magnetic_order": "none"}, "notes_on_the_results": {"notes": ["The undoped crystal's own electrons and holes change the coefficient by 10 μV/K or more up to 10¹⁹ per cm³ at 300 K, up to 10²⁰ at 600 K and up to 10²⁰ at 900 K, and the second set's often at heavier doping and lower temperature too. Those values, of which some even have their sign reversed, hang on the gap, and on giving electrons and holes the same relaxation time. r²SCAN usually makes a gap too narrow. HSE06 gives these bands a gap of 0.04 eV.", "The bands have a gap of 0.03 eV, against a gap of 0.58 eV without spin–orbit coupling. A narrow gap or an overlap can change much with the method, and these results with it.", "Within 0.3 eV of their top, the valence bands have maxima at a point near k = (0.06, 0, −0.11) (2 valleys), at a point near k = (0.5, 0.14, −0.17) (4 valleys, 0.15 eV lower), at a point near k = (0, 0.44, 0) (2 valleys, 0.22 eV lower) and at a point near k = (0.1, 0.01, 0.19) (2 valleys, 0.29 eV lower). Here k is in the reciprocal axes of the conventional cell. Valleys with a barrier of under 15 meV between them count as one. Where two bands cross, the interpolation can make the crossing look like a valley.", "The sums count the calculated bands' states within 1.2 eV of the band edges, with BoltzTraP2's limit on the Fermi function's argument (fd._FD_XMAX) set to 60. For the second set, our script finds the mean squared velocity at each energy in bins of 0.005 meV, on up to eight randomly shifted k-meshes.", "BoltzTraP2 interpolated the bands from 2,435 k-points that symmetry leaves distinct, and misses further points near the edges by about 2 meV. The crystal's lattice planes lie up to 11.8 Å apart, so each k-point near a band edge was put on a line of 16 across the zone, at right angles to those planes. As a check, the sums were repeated with lines of half as many, and with a Fourier series that is smoother from one line to the next, and on a coarser mesh of the interpolated bands, each time with other random shifts. That changes the given tables of Seebeck coefficients and conductivities by 5% or less, with a coefficient's size taken as at least 86 μV/K and at most 500. Any that it changes by over 5%, or doesn't give, is null, as is an axis's coefficient wherever its conductivity is. So is any mass or power factor that rests on one, or itself changes by over 10%, or whose best doping isn't settled.", "The undoped values hang on the gap, and the coefficient above all on the assumption that electrons and holes have the same relaxation time. At 300 K the two sets disagree even in its sign, so the bands alone don't settle it.", "The values without an axis are for grains of all orientations side by side. In so low a symmetry the axes are the conductivity's principal ones, which are found anew at each doping and temperature. It can conduct under 5% as well along the third as it does at best, so the coefficient there is of little use, and a few carriers of the other sign can set it.", "The highest power factor is sought among the dopings of 10¹⁷ to 10²¹ per cm³ that give the coefficient the carriers' own sign, and leave the Fermi level within 0.5 eV of the gap. At 900 K it is still rising at one of those limits. At 300 K its coefficient is under 100 μV/K in size, so the carriers' own conduction of heat would leave a poor thermoelectric."]}, "run_times": {"this_property": ["r²SCAN single point (14 atoms, 24 k-points): 13 s on 4 vCPUs (AMD EPYC).", "r²SCAN single point (14 atoms, 100 k-points): 9 s on 16 vCPUs (AMD EPYC).", "r²SCAN single point with band energies, 4 runs (14 atoms, 60 k-points): from 9 s (bands at 22 k-points) to 17 s (bands at 120 k-points) on 16 vCPUs (AMD EPYC), summing to 54 s.", "r²SCAN single point with band energies (14 atoms, 60 k-points, bands at 11 k-points): 20 s on 4 vCPUs (AMD EPYC).", "r²SCAN+SOC single point with band energies, 6 runs (14 atoms, 48 k-points): from 26 s (bands at 33 k-points) to 3.2 min (bands at 171 k-points) on 16 vCPUs, summing to 10 min.", "r²SCAN+SOC single point with band energies, 10 runs (14 atoms, 48 k-points, bands at 176 k-points): 2.0 to 12 min each on 16 vCPUs (Intel Xeon), summing to 47 min.", "BoltzTraP2, band interpolation and Boltzmann transport, 4 runs (14 atoms, 13 bands): from 59 s to 1.8 min (both of those: 2,435 irreducible k-points) on 4 vCPUs (AMD EPYC), summing to 5.6 min.", "BoltzTraP2, band interpolation and search for valleys (14 atoms, 13 bands, 681 irreducible k-points): 16 s on 4 vCPUs (AMD EPYC).", "Together these used 16 vCPU-hours."]}}